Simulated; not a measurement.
{"formula": "CuNi2SbO6", "space_group": "P1", "property": "electric field gradients and quadrupole couplings", "method": {"name": "r²SCAN+U (U = 3 eV on Cu and 2.4 eV on Ni)", "program": "our DFT code", "known_error": "In our tests on 74 crystals, none a known magnet or with a U, 83 quadrupole couplings lay typically 10% from the measured ones, but small ones can be far off, and in four salts with nearly degenerate d orbitals Fe's Mössbauer splittings were mostly 1.6 to 3 times too large."}, "notes": ["The gradients are for atoms at rest. Vzz is the tensor's principal value of largest size. A coupling is the size of eQVzz/h, for the isotope's tabulated quadrupole moment Q (Stone, IAEA, INDC(NDS)-0833, 2021). A site's number counts its element's sites in the structure's order.", "Spin–orbit coupling is left out, which can move the gradients at and beside Sb. In our tests it moved some heavy elements' by next to nothing, and Bi's in Bi₂Se₃ by over half.", "The gradients are those of the magnetic state, whose order, uneven filling of the orbitals or slight distortion can give a site a gradient or an asymmetry that the structure's symmetry forbids. Where it makes a site's atoms differ, the largest is given. An NQR line leaves out the hyperfine field of that order, which would split it.", "The remaining notes are on the crystal's structure and ground state.", "In our tests on ten oxides and oxychlorides of divalent Cu, the gap in r²SCAN with a U missed measured ones by 0.4 eV on average, and was from 1.0 too narrow to 0.4 too wide.", "r²SCAN+U can choose the wrong magnetic order, or give one to a crystal that really has none.", "Where Cu is beyond divalent, the gap and the moments can be false: r²SCAN with a U gave both to LaCuO₃, whose films are paramagnetic metals (Wang et al., arXiv:2504.07369, 2025)."], "caution": "Some of these results are doubtful; see the notes after them.", "structure": {"cell": {"a": 4.976, "b": 5.105, "c": 5.316, "alpha": 63.09, "beta": 89.31, "gamma": 62.56}, "sites": [["Cu", "1a", 0, 0, 0], ["Ni", "1a", 0.2027, 0.5826, 0.6089], ["Ni", "1a", 0.7099, 0.5811, 0.1101], ["Sb", "1a", 0.5054, 0.9857, 0.5131], ["O", "1a", 0.1154, 0.0848, 0.3098], ["O", "1a", 0.3024, 0.0979, 0.8062], ["O", "1a", 0.4542, 0.4391, 0.3394], ["O", "1a", 0.582, 0.5157, 0.8107], ["O", "1a", 0.8036, 0.7782, 0.314], ["O", "1a", 0.9048, 0.7785, 0.8183]], "relaxed_in": "r²SCAN+U (U = 3 eV on Cu and 2.4 eV on Ni)", "starting_structure": "a calculated one from the Alexandria database"}, "values": {"sites": {"Cu": {"Vzz_1e21_V_per_m2": -21.9, "asymmetry": 0.08, "Vzz_axis": "at 84° to its shortest bond (to O)", "isotope": "63Cu", "quadrupole_coupling_size_MHz": 116, "highest_NQR_line_MHz": 58.3}, "Ni1": {"Vzz_1e21_V_per_m2": 0.76, "asymmetry": 0.67, "isotope": "61Ni", "quadrupole_coupling_size_MHz": 2.99, "highest_NQR_line_MHz": 1.6}, "Ni2": {"Vzz_1e21_V_per_m2": 0.65, "asymmetry": 0.92, "isotope": "61Ni", "quadrupole_coupling_size_MHz": 2.53, "highest_NQR_line_MHz": 1.43}, "Sb": {"Vzz_1e21_V_per_m2": -3.19, "asymmetry": 0.77, "isotope": "121Sb", "quadrupole_coupling_size_MHz": 41.8, "highest_NQR_line_MHz": 11.5}, "O1": {"Vzz_1e21_V_per_m2": 8.18, "asymmetry": 0.68, "isotope": "17O", "quadrupole_coupling_size_MHz": 5.06, "highest_NQR_line_MHz": 1.41}, "O2": {"Vzz_1e21_V_per_m2": -6.02, "asymmetry": 0.88, "isotope": "17O", "quadrupole_coupling_size_MHz": 3.73, "highest_NQR_line_MHz": 1.01}, "O3": {"Vzz_1e21_V_per_m2": -11.3, "asymmetry": 0.51, "isotope": "17O", "quadrupole_coupling_size_MHz": 6.99, "highest_NQR_line_MHz": 2.0}, "O4": {"Vzz_1e21_V_per_m2": -9.66, "asymmetry": 0.63, "isotope": "17O", "quadrupole_coupling_size_MHz": 5.98, "highest_NQR_line_MHz": 1.68}, "O5": {"Vzz_1e21_V_per_m2": 7.14, "asymmetry": 0.91, "isotope": "17O", "quadrupole_coupling_size_MHz": 4.42, "highest_NQR_line_MHz": 1.19}, "O6": {"Vzz_1e21_V_per_m2": -5.74, "asymmetry": 0.49, "isotope": "17O", "quadrupole_coupling_size_MHz": 3.55, "highest_NQR_line_MHz": 1.02}}}, "ground_state": {"method": "r²SCAN+U", "program": "our DFT code", "energy_above_hull_meV_per_atom": 74, "magnetic_order": "antiferromagnetic"}, "notes_on_the_results": {"notes": ["By Löwdin's projections, Cu's d orbitals hold 9.25 electrons, and dxy + dx²−y² − (dxz + dyz)/2 − dz² is −0.69, with z along the axis of Vzz. These counts move charge from anions to cations, so they compare only between sites with like neighbours, and to about 0.03 electron. A positive imbalance makes Vzz more positive, but uneven p orbitals, which aren't counted, often outweigh it.", "The gradient at Ni1 and Ni2 is less sure than the known error says. In our repeats of gradients over 0.3 × 10²¹ V/m² that passed our other checks, our DFT code's and VASP's sizes differed by over a quarter at 17 of 48 sites of Ni and 12 of 44 of Ir, against 4% of all others.", "Where the asymmetry is near 1, Vzz's sign and axis say little.", "The remaining notes are on the crystal's structure and ground state.", "The electrons with a U may settle in several states, and this is the lowest that a search found in this cell."]}, "run_times": {"this_property": ["Our DFT code, r²SCAN+U single point with electric field gradients (20 atoms, 480 k-points, spin-polarised): 2.1 min on 16 vCPUs (AMD EPYC).", "Our DFT code, r²SCAN+U single point (20 atoms, 480 k-points, spin-polarised): 3.1 min on 16 vCPUs (AMD EPYC).", "Together these used 85 vCPU-minutes."]}}